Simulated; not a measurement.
{"formula": "Dy3Mn3Ga2Si", "space_group": "P-62m", "property": "relaxed structure and formation energy", "method": {"name": "r²SCAN", "program": "our DFT code", "known_error": "On magnetic metals in our tests, it missed measured formation enthalpies by 0.08 eV per atom and volumes by 2% on average. Its competing phases and elements may have used one too. Put on one zero, their energies agreed within 0.13 meV per atom in nine of ten, but about one magnetic run in fifty ended in another state."}, "notes": ["A learned potential took the relaxation's first steps, and DFT finished it. No distortion of lower symmetry was looked for, except any that an order of spins or orbitals brings, so the crystal may be unstable against one.", "The hull is built from a list of measured and predicted phases of these elements, in the same method. Most of those were relaxed by a learned potential and then loosely by DFT, which in a few left the potential's cell as it was.", "The states at the Fermi level are averaged over about 0.1 eV.", "Dy is calculated as trivalent, with its 4f electrons held in the core, so their moment and levels are left out. Its PAW file is pslibrary's, regenerated with an added f projector that was set by agreement with VASP.", "Holding 4f in the core leaves false steps in formation energy from one lanthanide to the next. The energy above the hull mostly cancels these steps. A frozen 4f shell overstates the lanthanides' contraction. In our r²SCAN tests against measured cells, insulators' volumes were typically 2% too large with Pr or Nd and 1 to 2% too small with Dy to Tm, against 0.5% too large with Y, La or Lu.", "r²SCAN can give a metal moments that are too large, or that the real one lacks, and can choose the wrong order.", "r²SCAN's large moments on Mn made several metals' volumes over 5% too large in our tests."], "caution": "Some of these results are doubtful; see the notes after them.", "values": {"formation_energy_eV_per_atom": -0.547, "energy_above_hull_meV_per_atom": 28, "band_gap_eV": 0.0, "states_at_fermi_level_per_eV_per_atom": 0.47, "unenhanced_sommerfeld_coefficient_mJ_per_K2_per_mol_of_atoms": 1.1, "density_g_per_cm3": 7.59, "volume_Å3_per_atom": 19.93, "magnetic_order_without_4f_moments": "antiferromagnetic", "kind_of_order_is_decided_in_this_method": true, "net_moment_without_4f_moments_μB_per_formula_unit": 0.0, "dimensions_of_bonding": 3, "is_polar": false, "nearest_neighbours_Å": {"Mn–Si": 2.63, "Mn–Ga": 2.8, "Dy–Si": 2.95}, "neighbours": {"Dy": "1 Si at 2.95 Å, 4 Ga at 2.97 Å, 6 Mn (2 at 3.24 and 4 at 3.29 Å) and 4 Dy at 3.68 Å", "Mn": "2 Si at 2.63 Å, 2 Ga at 2.80 Å, 2 Mn at 2.82 Å and 6 Dy (2 at 3.24 and 4 at 3.29 Å)", "Ga": "3 Mn at 2.80 Å and 6 Dy at 2.97 Å", "Si": "6 Mn at 2.63 Å and 3 Dy at 2.95 Å"}, "lowest_mixture_of_other_formulas": [{"formula": "DyMnGa", "space_group": "Pnma", "share_of_atoms": 0.667, "formation_energy_eV_per_atom": -0.513, "structure_is_by_analogy": true}, {"formula": "DyMnSi", "space_group": "Pnma", "share_of_atoms": 0.333, "formation_energy_eV_per_atom": -0.668, "structure_is_from": "the Materials Project"}], "energy_above_that_mixture_meV_per_atom": 17}, "measured": ["Measured: volume 19.87 Å³/atom (diffraction)."], "structure": {"cell": {"a": 7.075, "c": 4.137}, "sites": [["Dy", "3f", 0.4165, 0, 0], ["Mn", "3g", 0.7698, 0, 0.5], ["Ga", "2d", "1/3", "2/3", 0.5], ["Si", "1a", 0, 0, 0]], "relaxed_in": "r²SCAN", "before_relaxation": {"source": "a calculated one from the Materials Project", "space_group": "P-62m", "cell": {"a": 7.12, "c": 3.916}, "sites": [["Dy", "3f", 0.4045, 0, 0], ["Mn", "3g", 0.7789, 0, 0.5], ["Ga", "2d", "1/3", "2/3", 0.5], ["Si", "1a", 0, 0, 0]]}}, "notes_on_the_results": {"notes": ["The formation energy is relative to hcp Dy (taken without spin, though weak 5d moments would lower it by about 20 meV per atom), antiferromagnetic δ-Mn (lower in r²SCAN than its usual form), α-Ga and diamond Si.", "The crystal lies 28 meV per atom above another structure of this formula, one from the Materials Project in space group P-6. That structure has a formation energy of −0.575 eV per atom and 19.9 Å³ per atom, and is listed with 9 atoms in its primitive cell. On its own mesh of k-points, that structure's gap is zero in r²SCAN.", "A non-collinear magnetic order, of which none was calculated, is likely to be lower.", "In its magnetic order, a distortion strains the crystal by up to 0.6% and shifts atoms by up to 0.03 Å, which is averaged out in the structure that is given."]}, "run_times": {"relaxation_and_ground_state": ["The learned potential PET-OMat, first guess at the structure, which DFT may not use (9 atoms): 10 s on 4 vCPUs (AMD EPYC).", "Our DFT code, r²SCAN single point, 3 runs (9 atoms, spin-polarised): from 22 s (96 k-points) to 57 s (588 k-points) on 4 vCPUs (AMD EPYC), summing to 1.9 min.", "Our DFT code, r²SCAN single point, 10 runs (spin-polarised): from 14 s (18 atoms, 180 k-points, light settings) to 94 s (18 atoms, 288 k-points) on 16 vCPUs (AMD EPYC), summing to 5.9 min.", "Our DFT code, r²SCAN relaxation, 3 runs (spin-polarised): from 23 s (9 atoms, 270 k-points, 7 steps) to 75 s (18 atoms, 135 k-points, 6 steps) on 16 vCPUs (AMD EPYC), summing to 2.2 min.", "Our DFT code, r²SCAN single point with band energies (18 atoms, 288 k-points, bands at 170 k-points, spin-polarised): 3.1 min on 16 vCPUs (AMD EPYC).", "Together these used 3.1 vCPU-hours."]}}